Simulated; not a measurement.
{"step": "MoO(acac)2* → Mo(acac)2* + O*", "abbreviations": {"acac": "acetylacetonate, C5H7O2"}, "face": "Mo(321)", "about": "Part of a network of reactions for the thermal atomic layer deposition of Mo on itself. The slab was cut from the crystal at rev-vdW-DF2's lattice (a = 3.149 Å), and is 8.2 Å thick, with its lowest 45% of atoms held. It has narrow (110) terraces, between close-packed steps. In rev-vdW-DF2's tests of this slab with Cl, CO and an adatom, a finer k-mesh than the energies' moved an energy of adsorption by up to 0.02 eV (0.9%), a wider cell (where the site was the same) by 0.010 eV (0.5%), and more held layers by 0.007 eV (0.4%), where the percentages are of those energies' mean size.", "method": "Plane-wave PAW DFT in our DFT code. rev-vdW-DF2 made the structures and vibrations, from starts that learned potentials proposed, and r²SCAN+rVV10, optB88-vdW and RPBE are single points on those structures. optB88-vdW is close kin to rev-vdW-DF2, so their agreement shows little, and RPBE has no dispersion, so it binds large fragments too weakly. A star marks what is adsorbed. Each fragment is alone in its cell on a clean face, where a film that grows is crowded and rough. Energies are electronic, with no zero-point energy unless they say so. The slab is Mo99, with its lowest 45 atoms held, in a cell of 1.67 nm² by 25 Å, with a dipole correction. Its k-mesh is 2×2 shifted for structures and 2×2 shifted for energies, which are extrapolated from a Gaussian smearing of 0.2 eV. Each energy had a search for lower electronic states. rev-vdW-DF2's also tested for a magnet, and the other methods have spin only where it found one. Wavenumbers are with the slab held still, so by the reduced mass the stretch of a bond to one of its atoms is too low, by up to about half where that atom is much the lighter. Reactants and products are each at their lowest found, and apart, from runs that aren't among those timed here. Atoms count as bonded within 1.22 times the sum of their covalent radii plus 0.1 Å, and hollows of different stacking aren't told apart.", "search": "The learned potential PET-MAD began 18 scans and 40 guesses with the bonds half made, and refined the lowest, which it also tried at 24 other places. Another learned potential climbed from 32 copies of the lowest tops. DFT tried 3 of the lowest paths, and a lower one may exist. Moves between sites and conformers are taken to be faster than the step. One calculator jumped between all these structures, which is the likely cause of any warning on its trajectory's energy.", "known_errors": ["Against 15 barriers of small molecules on Ru, Rh, Ir and NiAl, derived from measurements (three are those of functionals that match molecular beams, one of them RPBE), the mean absolute error was 0.41 eV (46% of the mean size) in rev-vdW-DF2, 0.50 (55%) in r²SCAN+rVV10, 0.35 (39%) in optB88-vdW and 0.16 (18%) in RPBE. On average rev-vdW-DF2 put the 7 from the gas 0.56 eV (77%) too low, the 5 splittings on the surface 0.29 eV (31%) too low and the 3 recombinations 0.28 eV (22%) too high. In rev-vdW-DF2, 29 differences between them of over 0.2 eV (0.87 on average) were 58% off, and 86% had the right sign. So rev-vdW-DF2 missed our pass mark (0.2 eV and 25%, with differences under 50% off and 85% right in sign). RPBE met it. Trends between faces are barely tested. No measured case had a halogen, a precursor or a large ligand, or was on Mo or a silicide.", "In all 26 whole reactions that were checked against tabulated enthalpies (of metal halides, carbonyls and RuO₄), all four methods put the way from the gaseous precursor to the film too far uphill, by a mean 1.6 to 1.9 eV a molecule (47% to 57% of the mean size). Their spread doesn't show this error, and how it's shared among the steps is unknown.", "A random 162 steps were searched again on PET-MAD alone, about three times as hard and from another seed. In rev-vdW-DF2 its top was over 0.1 eV lower (about 14% of a typical barrier) in 24, and that much higher in 11. Only 10 of the lower ones were converged saddles that lead to the products, and those were at most 0.5 eV lower.", "As a test of the program alone, VASP made r²SCAN+rVV10 single points on the same structures for 1099 steps of smaller fragments without spin. Its barriers differed from our DFT code's by a mean 0.004 eV (0.6% of their mean size), and by at most 0.03."], "outcome": "The top is a saddle that was converged on DFT's forces, with a negative curvature along its mode. DFT relaxations from its two sides gave the structures before and after it. Those could stop at 0.05 eV/Å, so either may be a shelf and no true minimum.", "top_above_the_reactants_eV": {"rev-vdW-DF2": 0.48, "r²SCAN+rVV10": 0.51, "optB88-vdW": 0.44, "RPBE": 0.28, "range": "0.23 eV, 54% of their mean size (0.07 eV without RPBE)"}, "reaction_energy_eV": {"rev-vdW-DF2": -0.57, "r²SCAN+rVV10": -0.54, "optB88-vdW": -0.68, "RPBE": -0.83, "range": "0.29 eV, 44% of their mean size (0.14 eV without RPBE)", "signs": "agree"}, "rates": {"about": "By transition-state theory, at kT/h over the highest in free energy of the top and the two sides, with no tunnelling, diffusion or count of equivalent paths. Where two fragments meet, a constant is per site, and is to be multiplied by both coverages. The adsorbate's atoms vibrate harmonically on a rigid slab, with imaginary modes and those under 50 cm⁻¹ raised to that, which understates the entropy of what is loosely bound.", "°C": [200, 300, 400], "forward": {"rev-vdW-DF2_zero_point_change_to_the_top_eV": -0.03, "rev-vdW-DF2_prefactor_over_the_top_at_300_°C_per_s": "1.1e+13", "log10_rate_constant_per_s": {"rev-vdW-DF2": [8.2, 9.1, 9.7], "r²SCAN+rVV10": [7.9, 8.8, 9.5], "optB88-vdW": [8.6, 9.4, 10.0], "RPBE": [10.3, 10.8, 11.2], "range": [2.4, 2.0, 1.7], "range_without_RPBE": [0.7, 0.6, 0.5]}}, "backward": {"rev-vdW-DF2_zero_point_change_to_the_top_eV": -0.04, "rev-vdW-DF2_prefactor_over_the_top_at_300_°C_per_s": "1.1e+12", "log10_rate_constant_per_s": {"rev-vdW-DF2": [1.3, 3.2, 4.5], "r²SCAN+rVV10": [1.3, 3.2, 4.5], "optB88-vdW": [0.5, 2.5, 3.9], "RPBE": [0.6, 2.6, 4.0], "range": [0.8, 0.7, 0.6], "range_without_RPBE": [0.8, 0.7, 0.6]}}}, "in_rev-vdW-DF2": {"apart": {"MoO(acac)2*": "Mo to 6 Mo; C to 1 Mo (×4); O to 2 Mo; C to 2 Mo (×3); O to 3 Mo (×2); O to 1 Mo (×2); H to 1 Mo", "Mo(acac)2*": "Mo to 6 Mo; C to 1 Mo (×5); O to 2 Mo (×2); O to 1 Mo; O to 3 Mo", "O*": "O to 3 Mo"}, "along_the_path": {"before": {"eV_against_the_top_on_the_structures_mesh": -0.46, "parting_Mo1–O30_Å": 2.13, "bonded": "Mo to 6 Mo; C to 1 Mo (×4); O to 2 Mo; C to 2 Mo (×3); O to 3 Mo (×2); O to 1 Mo (×2); H to 1 Mo"}, "top": {"eV_against_the_top_on_the_structures_mesh": 0.0, "parting_Mo1–O30_Å": 2.68, "bonded": "Mo to 6 Mo; C to 1 Mo (×4); O to 2 Mo (×2); C to 2 Mo (×2); O to 3 Mo; O to 1 Mo (×2); C to 3 Mo; H to 1 Mo"}, "after": {"eV_against_the_top_on_the_structures_mesh": -0.53, "parting_Mo1–O30_Å": 3.59, "bonded": "Mo to 6 Mo; C to 1 Mo (×4); O to 2 Mo (×2); C to 2 Mo (×2); O to 3 Mo; O to 1 Mo (×2); C to 3 Mo; H to 1 Mo"}}, "at_the_top": {"bonds_to_the_slab_Å": {"Mo1–Mo(s)": [2.58, 2.65, 2.7, 3.04, 3.06, 3.22], "C6–Mo(s)": [2.15], "O7–Mo(s)": [2.16, 2.27], "C8–Mo(s)": [2.57, 2.69], "C10–Mo(s)": [2.23], "O15–Mo(s)": [2.13, 2.16, 2.41], "C20–Mo(s)": [2.45, 2.68], "O21–Mo(s)": [2.12], "C22–Mo(s)": [2.28], "C24–Mo(s)": [2.56, 2.61, 2.69], "C25–Mo(s)": [2.61], "H26–Mo(s)": [2.08], "O29–Mo(s)": [2.16], "O30–Mo(s)": [1.95, 2.03]}, "own_bonds_Å": {"C2–C6": 1.5, "Mo1–O7": 2.19, "C6–O7": 1.41, "C6–C8": 1.44, "C8–C10": 1.44, "C10–C11": 1.5, "C10–O15": 1.41, "C16–C20": 1.5, "Mo1–O21": 2.07, "C20–O21": 1.41, "C20–C22": 1.43, "C22–C24": 1.45, "C24–C25": 1.51, "C25–H26": 1.15, "Mo1–O29": 2.22, "C24–O29": 1.4}, "bader_charge_e": -3.4, "bader_charges_e": {"Mo1": 0.92, "C2": 0.04, "C6": 0.28, "O7": -1.1, "C8": -0.14, "C10": 0.3, "C11": 0.03, "O15": -1.1, "C16": -0.02, "C20": 0.29, "O21": -1.09, "C22": -0.18, "C24": 0.3, "C25": -0.05, "O29": -1.08, "O30": -1.03}, "work_function_eV": {"clean": 4.46, "with_it": 3.62}, "d_band_centre_of_the_bonded_atoms_when_clean_eV": -0.18, "largest_move_of_a_slab_atom_Å": 0.22, "wavenumbers_cm-1": "186i 81 91 107 120 127 139 157 159 171 182 190 203 207 219 221 227 243 253 258 267 268 275 289 334 344 350 372 394 404 422 423 439 502 511 519 526 532 610 619 672 781 790 805 809 844 923 928 970 988 1000 1013 1015 1020 1030 1079 1121 1150 1196 1218 1230 1241 1309 1340 1342 1356 1365 1367 1406 1413 1414 1415 1429 1443 1475 1504 2324 2581 2887 2905 2925 2944 2953 2981 2992 3020 3021 3022 3038 3043", "structure_Å": "Mo1 0.00 0.00 0.87; C2 -1.07 -3.08 3.33; H3 -1.83 -2.32 3.10; H4 -0.58 -2.81 4.28; H5 -1.58 -4.05 3.46; C6 -0.06 -3.17 2.22; O7 0.46 -1.94 1.79; C8 0.71 -4.35 1.94; H9 0.24 -5.26 2.34; C10 2.08 -4.57 1.56; C11 2.93 -5.54 2.33; H12 3.17 -5.14 3.34; H13 3.87 -5.74 1.79; H14 2.39 -6.49 2.45; O15 2.77 -3.45 1.06; C16 0.24 4.05 2.57; H17 -0.41 4.80 3.04; H18 0.85 3.55 3.35; H19 1.04 4.59 1.97; C20 -0.54 3.04 1.79; O21 0.30 2.00 1.34; C22 -1.89 2.78 2.16; H23 -2.32 3.44 2.92; C24 -2.69 1.65 1.75; C25 -4.01 1.49 2.47; H26 -4.94 1.29 1.82; H27 -3.99 0.56 3.07; H28 -4.23 2.35 3.12; O29 -2.10 0.41 1.44; O30 2.64 -0.24 1.28; Mo(s) 1.79 0.52 -1.53; Mo(s) -0.57 -0.85 -1.49; Mo(s) -2.55 0.73 -0.64; Mo(s) -0.15 2.17 -0.72; Mo(s) -0.58 -3.08 0.13; Mo(s) 1.85 -1.75 0.16; Mo(s) 1.53 -4.68 -0.60; Mo(s) 4.02 -3.30 -0.70; Mo(s) -2.17 3.70 0.10; Mo(s) -4.56 2.33 0.06; Mo(s) 4.19 -0.20 0.10"}}, "notes": ["Whatever has over nine atoms other than H is in a wider cell than the rest. Each energy is taken against its own cell's clean slab."], "run_times": ["a search for a fragment's poses with the learned potential PET-MAD (129 atoms): 1,797 s on 16 vCPUs (AMD EPYC).", "a search for a step's saddles with the learned potential PET-MAD (129 atoms): 1,121 s on 16 vCPUs (AMD EPYC).", "rev-vdW-DF2 search for a saddle and its ends in our DFT code, with the learned potential PET-MAD choosing the steps, 2 runs (129 atoms): 984 to 4,374 s each on 16 vCPUs (AMD EPYC, Intel Xeon).", "rev-vdW-DF2 relaxation of a slab in our DFT code (99 atoms): 82 s on 16 vCPUs (AMD EPYC).", "rev-vdW-DF2 single point on a slab in our DFT code, with a search for lower electronic states, 3 runs (99 to 129 atoms): 57 to 910 s each on 16 vCPUs (AMD EPYC).", "r²SCAN+rVV10 single point on a slab in our DFT code, with a search for lower electronic states, 2 runs (99 to 129 atoms): 197 to 439 s each on 16 vCPUs (AMD EPYC).", "optB88-vdW single point on a slab in our DFT code, with a search for lower electronic states, 2 runs (99 to 129 atoms): 74 to 90 s each on 16 vCPUs (AMD EPYC).", "RPBE single point on a slab in our DFT code, with a search for lower electronic states, 2 runs (99 to 129 atoms): 51 to 192 s each on 16 vCPUs (AMD EPYC, Intel Xeon).", "searches for saddles and their ends with a learned potential, and not DFT (129 atoms): 25 s on one shared H100.", "rev-vdW-DF2 force constants of an adsorbate by finite differences in our DFT code, 5 runs (129 atoms): 1,687 to 4,496 s each on 16 vCPUs (AMD EPYC, Intel Xeon)."]}